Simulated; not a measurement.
{"formula": "La4PtS7", "space_group": "C2/m", "property": "orbital make-up of the electronic states", "method": {"name": "r²SCAN, with Löwdin's projections of the states", "program": "our DFT code", "known_error": "In our tests on 61 crystals, our DFT code and VASP agreed within 0.05 eV on a centre and 1 point on a share nine times in ten, but another choice of orbitals often changes a share by 10 to 60% of itself, and typically moves a centre by 0.1 eV, or by 0.3 for an early metal's d and 0.7 for a metal's p."}, "notes": ["Our DFT code projects the states on free atoms' orbitals, made orthogonal by Löwdin's method, and our own script averages over energy, so counts and shares are approximate.", "A shell's centre is the mean energy of the middle 80% of its filled states, over all its element's atoms, and its marks are the means around their 10% and 90% points. Its count includes its share of the bonds, so a formally empty shell has one too.", "Energies are from the Fermi level, and states are counted down to −12 eV, or −17 for La 5d and S 3p. A shell may have gaps between its marks, so its centre is a mean and needn't be a level. Weight in a distant band can pull a mark far out, and the centre too.", "Densities of states are of both spins, and are converged to about 5%, except beside narrow peaks and in dips. Those at the Fermi level are averaged over about 0.1 eV, so beside a steep edge they take in its tail.", "The rest of the states lies in shells that aren't named, such as most elements' outer s, or in no orbital, as between the atoms. Most metals' empty p shells aren't projected on, so their neighbours' counts and shares take in part of that weight.", "The d shell of La is wide enough to take in part of the neighbours' states, so its weight in the filled states and at the Fermi level can be too high.", "The f shell of La is empty in the free atom, so its count is mixed in from other states, and its weight in the filled states and at the Fermi level depends much on the projection.", "These states are calculated without spin–orbit coupling, which would split Pt 5d."], "values": {"filled_shells": {"La 5d": {"electrons_per_atom": 1.7, "centre_eV": null, "lower_mark_eV": null, "upper_mark_eV": -1.1}, "La 4f": {"electrons_per_atom": 0.2, "centre_eV": -1.48, "lower_mark_eV": -4.2, "upper_mark_eV": -0.5}, "Pt 5d": {"electrons_per_atom": 8.6, "centre_eV": -2.65, "lower_mark_eV": -5.1, "upper_mark_eV": -0.6}, "S 3p": {"electrons_per_atom": 4.7, "centre_eV": -2.24, "lower_mark_eV": -4.6, "upper_mark_eV": -0.7}}, "states_at_the_fermi_level_per_eV_per_atom": 0.2, "mean_states_per_eV_per_atom_in_ranges_from_the_fermi_level": {"−1.5 to 0 eV": 0.85, "−0.3 to 0 eV": 0.2, "0 to 0.3 eV": 0.099, "0 to 1.5 eV": 0.043}, "shares_at_the_fermi_level_percent": {"S 3p": 47, "Pt 5d": 36, "La 5d": 4, "La 4f": 3, "the rest": 10}, "states_at_the_fermi_level_per_eV_per_atom_of_its_element": {"La 5d": 0.024, "La 4f": 0.016, "Pt 5d": 0.84, "S 3p": 0.16}}, "structure": {"cell": {"a": 15.488, "b": 4.698, "c": 10.883, "beta": 130.85}, "sites": [["La", "4i", 0.2773, 0, 0.6727], ["La", "4i", 0.4112, 0, 0.2196], ["Pt", "2a", 0, 0, 0], ["S", "2b", 0, 0.5, 0], ["S", "4i", 0.0683, 0, 0.2669], ["S", "4i", 0.2198, 0, 0.8638], ["S", "4i", 0.3632, 0, 0.447]], "relaxed_in": "r²SCAN", "starting_structure": "a calculated one from the Open Quantum Materials Database"}, "ground_state": {"method": "r²SCAN", "program": "our DFT code", "energy_above_hull_meV_per_atom": 113, "magnetic_order": "none"}, "notes_on_the_results": {"notes": ["Part of La 5d lies far down, among the s bands, which pull its lower mark down to −11.7 eV, and can pull its centre too, which comes out at −3.53 eV, so neither is given as a value.", "Within 1.5 eV of the Fermi level the density of states, per eV and atom and averaged over about 0.1 eV, is highest (1.27) at −1.00 eV. Within 1.5 eV of the Fermi level it is lowest (0.028) at +1.20 eV."]}, "run_times": {"this_property": ["Our DFT code, r²SCAN single point with density of states (12 atoms, 8×8×8 k-mesh, 15×15×15 k-mesh for the density of states): 1.8 min on 16 vCPUs (AMD EPYC)."]}}